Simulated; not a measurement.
{"formula": "ZnGa2Se4", "space_group": "I-4", "property": "vacancy", "of": {"defect": "Zn vacancy", "charge": 0}, "method": {"name": "r²SCAN supercell, relaxed in a fixed cell", "program": "dft", "known_error": "In 25 pure metals the vacancy's energy was 0.3 eV from the measured one on average and up to 1.1 eV off, and five vacancies other than O's in compounds with a gap were 0.2 to 1.1 eV too low; no alloy or metallic compound was checked, and of magnetic compounds only two oxides, whose O vacancies were 0.3 and 0.9 eV too high."}, "notes": ["It is in a supercell of 63 atoms that repeats every 10.9 Å.", "In the compound the chemical potential of Zn is at most its element's, and wherever it is lower, the vacancy costs less by as much.", "Only the neutral defect was calculated, though in a crystal with a gap a charged one may cost less.", "The remaining notes are on the crystal's structure and ground state.", "The gap in r²SCAN is typically 20 to 30% too narrow, by our tests."], "values": {"formation_energy_with_its_atom_put_in_its_element_eV": 3.61, "the_same_with_no_atom_moved_eV": 3.74, "element_as": "hcp Zn (space group P6_3/mmc)", "change_of_net_moment_muB": 2.0}, "structure": {"cell": {"a": 5.569, "c": 10.929}, "sites": [["Zn", "2a", 0, 0, 0], ["Ga", "2b", 0, 0, 0.5], ["Ga", "2c", 0, 0.5, 0.25], ["Se", "8g", 0.2362, 0.257, 0.6322]], "relaxed_in": "r²SCAN", "starting_structure": "a calculated one from the Materials Project"}, "ground_state": {"method": "r²SCAN", "program": "dft", "energy_above_hull_meV_per_atom": 0, "magnetic_order": "none"}, "notes_on_the_results": {"notes": ["Relaxing moves the nearest atoms: 4 Se by 0.13 Å inwards.", "The crystal's gap in r²SCAN is 2.04 eV, and the vacancy leaves 2.0 empty states about 0.2 eV above the valence band.", "A learned potential (PET-OMat) gave DFT its first guess, and found no other low minimum by pushing the atoms around this vacancy. Two further starting structures for DFT had a new bond between two of the vacancy's anions. Those gave no clearly lower form."]}, "run_times": {"this_property": ["The learned potential PET-OMat, relaxations of a supercell with a vacancy (62 atoms, 1 defect position): 40 s on 16 vCPUs (AMD EPYC).", "r²SCAN relaxation in a fixed cell, 7 runs (4 k-points): from 39 s (63 atoms, 4 steps) to 86 s (62 atoms, spin-polarised, 4 steps) on 16 vCPUs (Intel Xeon), summing to 7.1 min.", "r²SCAN single point, 14 runs (62 atoms, spin-polarised): from 34 s (4 k-points) to 93 s (3×3×3 k-mesh) on 16 vCPUs (Intel Xeon), summing to 14 min.", "r²SCAN single point, 2 runs (7 atoms): 3 s (36 k-points) and 8 s (243 k-points) on 4 vCPUs.", "Together these used 5.9 vCPU-hours.", "Its runs, timed or not, include those on the perfect crystal, but not any shared ones behind its element's energy."]}}